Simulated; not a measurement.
{"formula": "MgCrAs2O7", "space_group": "P2_1/c", "property": "orbital make-up of the electronic states", "method": {"name": "r²SCAN+U (U = 1 eV on Cr), with Löwdin's projections of the states", "program": "our DFT code", "known_error": "In our tests on eleven compounds of Cr to Ni, VASP's U, which acts on other orbitals than our DFT code's, gave the d states 1 to 9 points more of the valence edge, in one made the lowest empty state another band's, and moved the d states' centre up by up to 0.4 eV and the anion's p down by up to 0.6 in the five where those were compared, while another choice of orbitals often changes a share by 10 to 60% of itself."}, "notes": ["Our DFT code projects the states on free atoms' orbitals, made orthogonal by Löwdin's method, and our own script averages over energy, so counts and shares are approximate.", "A shell's centre is the mean energy of the middle 80% of its filled states, over all its element's atoms, and its marks are the means around their 10% and 90% points. Its count includes its share of the bonds, so a formally empty shell has one too.", "What a shell has below the lowest energy that is counted, as in the 2s bands of N, O and F, is left out, so its count can be short.", "Energies are from the valence-band top, and states are counted down to −12 eV, or −17 for As 4s. A shell may have gaps between its marks, so its centre is a mean and needn't be a level. Weight in a distant band can pull a mark far out, and the centre too.", "The U lowers the filled states of the shell that it acts on and raises the empty ones, so these figures depend on its size.", "The shares of the highest filled and the lowest empty state are means over any states that are degenerate with them. Those within 0.3 eV can differ, since a flatter band nearby can outweigh that state.", "The remaining notes are on the crystal's structure and ground state.", "In our tests on oxides, the gap in r²SCAN with a U missed measured ones by 0.5 eV on average, and was about as often too wide as too narrow.", "r²SCAN+U can choose the wrong magnetic order, or give one to a crystal that really has none."], "caution": "Some of these results are doubtful; see the notes after them.", "structure": {"cell": {"a": 7.219, "b": 8.569, "c": 9.592, "beta": 113.96}, "sites": [["Mg", "4e", 0.2341, 0.068, 0.1113], ["Cr", "4e", 0.2879, 0.0597, 0.6547], ["As", "4e", 0.0462, 0.7297, 0.7344], ["As", "4e", 0.4647, 0.7296, 0.0334], ["O", "4e", 0.0104, 0.5891, 0.6057], ["O", "4e", 0.1429, 0.2425, 0.7057], ["O", "4e", 0.1041, 0.5992, 0.1845], ["O", "4e", 0.2417, 0.653, 0.8961], ["O", "4e", 0.3698, 0.2414, 0.5491], ["O", "4e", 0.4282, 0.6002, 0.6], ["O", "4e", 0.4858, 0.0835, 0.3393]], "relaxed_in": "r²SCAN+U (U = 1 eV on Cr)", "starting_structure": "a calculated one from the Materials Project"}, "values": {"filled_shells": {"Cr 3d": {"electrons_per_atom": 4.3, "centre_eV": -1.39, "lower_mark_eV": -5.4, "upper_mark_eV": -0.1}, "As 4s": {"electrons_per_atom": 0.5, "centre_eV": -11.22, "lower_mark_eV": -12.4, "upper_mark_eV": -8.7}, "As 4p": {"electrons_per_atom": 1.1, "centre_eV": -7.26, "lower_mark_eV": -8.6, "upper_mark_eV": -4.9}, "O 2p": {"electrons_per_atom": 4.9, "centre_eV": -4.93, "lower_mark_eV": -8.0, "upper_mark_eV": -3.2}}, "shares_within_0.3_eV_of_the_valence_band_top_percent": {"Cr 3d": 79, "O 2p": 13, "As 4p": 1, "the rest": 7}, "shares_within_0.3_eV_of_the_conduction_band_bottom_percent": {"As 4s": 25, "O 2p": 19, "Cr 3d": 4, "As 4p": 1, "the rest": 52}, "shares_of_the_highest_filled_state_percent": {"Cr 3d": 77, "O 2p": 16, "As 4p": 1, "the rest": 6}, "shares_of_the_lowest_empty_state_percent": {"As 4s": 24, "O 2p": 16, "Cr 3d": 4, "the rest": 56}}, "ground_state": {"method": "r²SCAN+U", "program": "our DFT code", "energy_above_hull_meV_per_atom": 108, "magnetic_order": "antiferromagnetic", "kind_of_order_is_decided_in_this_method": false}, "notes_on_the_results": {"notes": ["The rest of the states lies in shells that aren't named, such as most elements' outer s, or in no orbital, as between the atoms. At the conduction-band bottom it is so large that the named shells are a poor description. Most metals' empty p shells aren't projected on, so their neighbours' counts and shares take in part of that weight.", "The remaining notes are on the crystal's structure and ground state.", "The crystal's relaxation moved far from the starting structure.", "The magnetic order is undecided, since the lowest states are too close to rank with confidence.", "The gap depends on the order: in r²SCAN+U and on the same k-points, another state, with a net moment of 4.0 μB per formula unit, has a gap that is 0.06 eV narrower.", "The electrons with a U may settle in several states, and this is the lowest that a search found in this cell."]}, "run_times": {"this_property": ["Our DFT code, r²SCAN+U single point with density of states (44 atoms, 36 k-points, 441-point k-mesh for the density of states, spin-polarised): 12 min on 16 vCPUs (Intel Xeon)."]}}